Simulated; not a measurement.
{"formula": "C24H10F10Hg", "space_group": "P-1", "property": "electric field gradients and quadrupole couplings", "method": {"name": "r²SCAN+rVV10", "program": "dft", "known_error": "These runs use's own PAW data, which differ from the ground state's."}, "notes": ["The gradients are for atoms at rest. Vzz is the tensor's principal value of largest size. A coupling is the size of eQVzz/h, for the isotope's tabulated quadrupole moment Q (Stone, IAEA, INDC(NDS)-0833, 2021). A site's number counts its element's sites in the structure's order.", "Spin–orbit coupling is left out, which can move the gradients at and beside Hg. In our tests it moved some heavy elements' by next to nothing, and Bi's in Bi₂Se₃ by over half.", "We haven't compared a gradient at Hg with measurement, so the known error doesn't cover it.", "Our tests had no ²H. Where water or a CH₃, NH₃ or NH₄ group turns, a measured coupling is an average, and can be far smaller.", "The remaining notes are on the crystal's structure and ground state.", "In a crystal of molecules, the gap in r²SCAN+rVV10 was typically 35 to 45% narrower than by G₀W₀ in our tests."], "caution": "Some of these results are doubtful; see the notes after them.", "structure": {"cell": {"a": 6.04, "b": 7.669, "c": 10.748, "alpha": 90.86, "beta": 99.52, "gamma": 99.73}, "sites": [["Hg", "1a", 0, 0, 0], ["C", "2i", 0.0252, 0.2062, 0.7644], ["C", "2i", 0.042, 0.7023, 0.7548], ["C", "2i", 0.0393, 0.4622, 0.0611], ["C", "2i", 0.0476, 0.7302, 0.3525], ["C", "2i", 0.1152, 0.6368, 0.8714], ["C", "2i", 0.1202, 0.9001, 0.1704], ["C", "2i", 0.188, 0.3271, 0.2979], ["C", "2i", 0.2709, 0.4884, 0.1153], ["C", "2i", 0.2762, 0.774, 0.4059], ["C", "2i", 0.3442, 0.4222, 0.2318], ["C", "2i", 0.3467, 0.9406, 0.2261], ["C", "2i", 0.4272, 0.8805, 0.343], ["H", "2i", 0.1659, 0.7769, 0.7049], ["H", "2i", 0.2443, 0.2766, 0.389], ["H", "2i", 0.296, 0.6623, 0.9086], ["H", "2i", 0.3976, 0.5647, 0.0682], ["H", "2i", 0.5244, 0.4473, 0.2714], ["F", "2i", 0.0967, 0.3725, 0.5869], ["F", "2i", 0.2472, 0.2529, 0.8152], ["F", "2i", 0.3518, 0.7123, 0.5172], ["F", "2i", 0.353, 0.0774, 0.6037], ["F", "2i", 0.4971, 0.042, 0.1663]], "relaxed_in": "r²SCAN+rVV10", "starting_structure": "a measured one from the Crystallography Open Database"}, "values": {"sites": {"Hg": {"Vzz_1e21_V_per_m2": -117, "asymmetry": 0.19, "Vzz_axis": "towards a neighbouring C", "isotope": "201Hg", "quadrupole_coupling_size_MHz": 1098, "highest_NQR_line_MHz": 552}, "C1": {"Vzz_1e21_V_per_m2": 3.95, "asymmetry": 0.82}, "C2": {"Vzz_1e21_V_per_m2": 3.4, "asymmetry": 0.09}, "C3": {"Vzz_1e21_V_per_m2": 2.89, "asymmetry": 0.38}, "C4": {"Vzz_1e21_V_per_m2": 4.04, "asymmetry": 0.53}, "C5": {"Vzz_1e21_V_per_m2": 3.01, "asymmetry": 0.15}, "C6": {"Vzz_1e21_V_per_m2": 1.8, "asymmetry": 0.06}, "C7": {"Vzz_1e21_V_per_m2": 3.3, "asymmetry": 0.09}, "C8": {"Vzz_1e21_V_per_m2": 3.04, "asymmetry": 0.14}, "C9": {"Vzz_1e21_V_per_m2": 4.0, "asymmetry": 0.65}, "C10": {"Vzz_1e21_V_per_m2": 3.42, "asymmetry": 0.1}, "C11": {"Vzz_1e21_V_per_m2": 3.92, "asymmetry": 0.8}, "C12": {"Vzz_1e21_V_per_m2": 4.29, "asymmetry": 0.45}, "H1": {"Vzz_1e21_V_per_m2": 2.78, "asymmetry": 0.06, "isotope": "2H", "quadrupole_coupling_size_MHz": 0.192, "highest_NQR_line_MHz": 0.147}, "H2": {"Vzz_1e21_V_per_m2": 2.78, "asymmetry": 0.06, "isotope": "2H", "quadrupole_coupling_size_MHz": 0.192, "highest_NQR_line_MHz": 0.147}, "H3": {"Vzz_1e21_V_per_m2": 2.79, "asymmetry": 0.07, "isotope": "2H", "quadrupole_coupling_size_MHz": 0.193, "highest_NQR_line_MHz": 0.148}, "H4": {"Vzz_1e21_V_per_m2": 2.8, "asymmetry": 0.07, "isotope": "2H", "quadrupole_coupling_size_MHz": 0.194, "highest_NQR_line_MHz": 0.149}, "H5": {"Vzz_1e21_V_per_m2": 2.74, "asymmetry": 0.06, "isotope": "2H", "quadrupole_coupling_size_MHz": 0.189, "highest_NQR_line_MHz": 0.145}, "F1": {"Vzz_1e21_V_per_m2": 28.8, "asymmetry": 0.12}, "F2": {"Vzz_1e21_V_per_m2": 27.8, "asymmetry": 0.13}, "F3": {"Vzz_1e21_V_per_m2": 28.6, "asymmetry": 0.15}, "F4": {"Vzz_1e21_V_per_m2": 28.6, "asymmetry": 0.11}, "F5": {"Vzz_1e21_V_per_m2": 27.9, "asymmetry": 0.13}}}, "ground_state": {"method": "r²SCAN+rVV10", "program": "dft", "energy_above_hull_meV_per_atom": 359, "magnetic_order": "none"}, "notes_on_the_results": {"notes": ["Where the asymmetry is near 1, Vzz's sign and axis say little.", "The remaining notes are on the crystal's structure and ground state.", "Its volume ends 9% smaller than in the measured structure from which it began. The calculation leaves out thermal and zero-point expansion."]}, "run_times": {"this_property": ["r²SCAN+rVV10 single point with electric field gradients (45 atoms, 90 k-points): 44 s on 4 vCPUs (Intel Xeon)."]}}